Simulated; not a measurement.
{"formula": "TlAlF4", "space_group": "C2/c", "property": "band gap under pressure", "method": {"name": "r²SCAN, from cells of slightly less and more volume with the shape and atoms relaxed, at 0 K", "program": "dft", "known_error": "In our tests of r²SCAN on nine mostly stiff crystals without moments, the gap's dE/d ln V was on average 1.0 eV from the measured one and its dE/dP 7 meV per GPa, though a soft crystal's error per GPa can be many times that."}, "notes": ["The slopes leave out spin–orbit coupling, which can change them.", "The remaining notes are on the crystal's structure and ground state.", "Without spin–orbit coupling, the gap in r²SCAN of a halide of Tl or Pb is typically about 10% too narrow.", "With spin–orbit coupling a gap in r²SCAN is usually too narrow, so it needn't be nearer the real one than the gap without."], "caution": "Some of these results are doubtful; see the notes after them.", "values": {"gap_slope_with_pressure_meV_per_GPa": -1.4, "gap_slope_with_log_volume_eV": 0.07, "least_direct_gap_slope_with_log_volume_eV": 0.09, "hydrostatic_bulk_modulus_GPa": 51.4}, "structure": {"cell": {"a": 13.588, "b": 5.071, "c": 5.097, "beta": 111.46}, "sites": [["Tl", "4e", 0, 0.2383, 0.25], ["Al", "4c", 0.25, 0.25, 0], ["F", "8f", 0.1126, 0.3133, 0.8568], ["F", "8f", 0.2291, 0.0375, 0.2662]], "relaxed_in": "r²SCAN", "starting_structure": "a calculated one from the Materials Project"}, "ground_state": {"method": "r²SCAN", "program": "dft", "energy_above_hull_meV_per_atom": 0, "band_gap_eV": 4.93, "band_gap_with_spin_orbit_eV": 4.67, "magnetic_order": "none"}, "notes_on_the_results": {"notes": ["With 2% less and more volume (steps of 0.02 in ln V), and the shape and atoms relaxed, the pressure changes by +1.07 and −0.99 GPa, which is a bulk modulus of 51.4 GPa. Each 1% of volume changes a by 0.38%, b by 0.30% and c by 0.33%, and the angles too.", "The r²SCAN gap changes by −4 meV when squeezed and by −2 meV when stretched, so dE/d ln V is 0.07 eV and dE/dP is −1.4 meV per GPa. The two sides differ, so that slope is rough.", "The least direct gap changes by −3 meV when squeezed and by +1 meV when stretched, so its dE/d ln V is 0.09 eV and its dE/dP is −1.8 meV per GPa. The two sides differ, so that slope is rough.", "A slope of under 1 eV in the volume is within the method's error, so even its sign is unsure."]}, "run_times": {"this_property": ["r²SCAN relaxation in a fixed cell, 7 runs (12 atoms, 243 k-points): from 7 s (1 step) to 17 s (5 steps) on 16 vCPUs (AMD EPYC), summing to 88 s.", "r²SCAN single point with band energies, 3 runs (12 atoms, 60 k-points, bands at 69 k-points): 12 to 13 s each on 4 vCPUs (AMD EPYC), summing to 38 s.", "Together these used 26 vCPU-minutes."]}}